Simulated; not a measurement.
{"formula": "Ga2GeTe", "space_group": "I-42d", "property": "point defect", "of": {"defect": "N on Ge's site"}, "method": {"name": "HSE06 supercell at one k-point, with the atoms held where r²SCAN+rVV10 left them after a search in PBEsol, and corrected for its size", "program": "VASP 6.6.1, with our DFT code for the band gap and the permittivities, our DFT code for the step to the valence-band top, and pydefect 0.10.1 for the correction", "known_error": "Twenty donors' levels were 0.13 eV from measured ones on average, but the eight deeper than 0.1 eV were 0.3 off and the worst 1.2. Any check of this hybrid's levels against measurement, here or in the notes, used r²SCAN's step from the supercell's highest filled level to the valence-band top. None was repeated with the hybrid's own step, which is used here. That step is calculated in our DFT code, and is taken to be the same in VASP."}, "notes": ["Charges from +1 to −1 were calculated, in a supercell of 48 atoms whose images lie 11.1 Å apart. There, at one mean-value k-point, away from Γ, VASP relaxed eight defect structures with PBEsol, and then, with r²SCAN+rVV10, the best at each charge that the defect held. A relaxation stops, often at its first step in the second functional, once it is predicted to gain under 4 meV more in the first or 8 meV in the second, and that gain is counted. One that runs out of steps may have up to 50 meV left. The size correction (after Kumagai and Oba) uses a static permittivity of 15.7 to 16.3 by axis.", "Only the nearest neighbours are listed, so longer bonds may be left out.", "The remaining notes are on the crystal's structure and ground state.", "Without spin–orbit coupling, a narrow gap in r²SCAN+rVV10 of a compound of Sb, Te, Hg or Tl can be too wide as well as too narrow.", "With spin–orbit coupling a gap in r²SCAN+rVV10 is usually too narrow, so it needn't be nearer the real one than the gap without."], "caution": "Some of these results are doubtful; see the notes after them.", "values": {"host_band_gap_eV": 1.13, "stable_charges": [1, 0, -1], "transition_levels": [{"charges": "+1/0", "above_valence_band_eV": null, "below_conduction_band_eV": null}, {"charges": "0/-1", "above_valence_band_eV": null, "below_conduction_band_eV": null}]}, "structure": {"cell": {"a": 5.934, "c": 11.879}, "sites": [["Ga", "8d", 0.2056, 0.25, 0.125], ["Ge", "4a", 0, 0, 0], ["Te", "4b", 0, 0, 0.5]], "relaxed_in": "r²SCAN+rVV10", "starting_structure": "a calculated one from the Alexandria database"}, "ground_state": {"method": "r²SCAN+rVV10", "program": "our DFT code", "energy_above_hull_meV_per_atom": 0, "magnetic_order": "none"}, "notes_on_the_results": {"notes": ["VASP then ran HSE06 on three of the defect's structures and on the perfect cell, with the atoms held. Those are the states that were stable in r²SCAN or might become so, and the hybrid hasn't tested any other charge. The valence-band top is the perfect cell's highest level, moved by HSE06's own step from its k-point to the true top, and the gap of 1.1 eV is HSE06's by our DFT code. These values leave out spin–orbit coupling, which narrows the ground state's gap by 0.17 eV. The step from the perfect cell's highest filled level to the valence-band top is 0.43 eV, by two HSE06 runs in our DFT code on r²SCAN+rVV10's structures: the perfect supercell at its one k-point, and the crystal's own cell on a k-mesh. Having only one k-point shifts that level, usually downwards through the exact exchange, and counting the step from it cancels that error.", "A carrier is widely spread in the hybrid. In so small a cell its exchange with itself and the size correction then make its level too deep, so that isn't settled.", "As the Fermi level rises through the gap, the defect's charge goes from +1 to 0, then −1. (+1/0) isn't settled, and came out 0.83 eV above the valence-band top and 0.30 eV below the conduction-band bottom. (0/−1) isn't settled, and came out 0.88 eV above the valence-band top and 0.25 eV below the conduction-band bottom.", "At a charge of +1, it has 4 Ga at 2.06 Å, where Ge had 4 Ga at 2.43 Å. At a charge of 0, with one unpaired electron and 31% of the atoms' spin on two Ga and one N, it has 4 Ga at 2.06 Å, where Ge had 4 Ga at 2.43 Å. At a charge of −1, it has 4 Ga at 1.93 to 2.29 Å, where Ge had 4 Ga at 2.43 Å, and lies 0.4 Å off the site, and one Ga atom has moved 1.1 Å towards the defect's site.", "At a charge of 0 a carrier has a wide orbital, which in so small a cell gains up to 0.10 eV too much by exchange with itself, so it may be bound that much less.", "At a charge of −1 the extra electrons spread widely from each of the search's usual starting structures that settled in PBEsol, whose conduction band lies too low. So three distorted starting structures were relaxed again at a k-point where that band lies 0.40 eV higher. The lowest structure that kept those electrons localised was relaxed in r²SCAN+rVV10 at the usual k-point, and kept them there too."]}, "run_times": {"this_property": ["Our DFT code, r²SCAN single point, 2 runs (8 atoms): 12 s (75 k-points) and 16 s (200 k-points) on 4 vCPUs (Intel Xeon).", "Our DFT code, r²SCAN single point with band energies, 3 runs (8 atoms): from 6 s (5×5×5 k-mesh, bands at 4 k-points) to 23 s (147 k-points, bands at 3 k-points) on 4 vCPUs, summing to 51 s.", "Our DFT code, HSE06 single point with band energies (8 atoms, 75 k-points, bands at 3 k-points): 58 s on 16 vCPUs (AMD EPYC).", "Our DFT code, r²SCAN DFPT Γ-point phonons, permittivity and Born charges with their ground state (8 atoms, 200 k-points, further k-points of its own for the field's response): 3.3 min on 4 vCPUs (AMD EPYC 9R45).", "pydefect, finite-size charge corrections, 10 runs: 2 to 3 s each on 4 vCPUs, summing to 24 s.", "Our DFT code, HSE06 single point of the perfect supercell for the step to the valence-band top (48 atoms, 1 k-point): 33 s on 16 vCPUs (Intel Xeon).", "Our DFT code, HSE06 single point with band edges for the step to the valence-band top (8 atoms, 125 k-points): 24 s on 16 vCPUs (Intel Xeon).", "Its runs, timed or not, include those on the perfect crystal, and the semilocal search for the defect's structures."]}}